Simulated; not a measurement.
{"formula": "YRu2Al10", "space_group": "Cmcm", "property": "plasma frequency and Fermi velocity", "method": {"name": "r²SCAN", "program": "The DFT code and BoltzTraP2 26.3.1", "known_error": "In our tests on 28 metals, its plasma frequencies missed the measured ones by 13% in the median and were mostly too high, most of all in the magnets Fe and FeSn, at 1.7 and 2.6 times the measured."}, "notes": ["BoltzTraP2 interpolated the bands from 616 irreducible k-points. The sums over the Fermi surface are at 300 K, without spin–orbit coupling. The plasma frequency is Drude's, unscreened. All electrons are taken to have one mean free path λ, which isn't calculated. Correlations that make electrons heavier are left out."], "structure": {"cell": {"a": 9.028, "b": 10.202, "c": 9.081}, "sites": [["Y", "4c", 0, 0.1269, 0.25], ["Ru", "8d", 0.25, 0.25, 0], ["Al", "8e", 0.2263, 0, 0], ["Al", "8f", 0, 0.158, 0.6002], ["Al", "8f", 0, 0.3769, 0.0499], ["Al", "8g", 0.1498, 0.6305, 0.25], ["Al", "8g", 0.2252, 0.3646, 0.25]], "relaxed_in": "r²SCAN", "starting_structure": "a calculated one from the Materials Project"}, "values": {"plasma_frequency_eV": 2.16, "rms_fermi_velocity_1e5_m_per_s": 3.43, "resistivity_times_mean_free_path_1e-16_ohm_m2": 39.8, "lowest_plasma_frequency_eV": 2.0, "highest_plasma_frequency_eV": 2.25, "resistivity_times_mean_free_path_along_best_axis_1e-16_ohm_m2": 36.9, "resistivity_times_mean_free_path_along_worst_axis_1e-16_ohm_m2": 46.1}, "ground_state": {"method": "r²SCAN", "program": "dft", "energy_above_hull_meV_per_atom": 0, "magnetic_order": "none"}, "notes_on_the_results": {"notes": ["The plasma frequency is 2.25 eV along b, 2.23 along c and 2.00 along a, with a root mean square of 2.16. On their own k-mesh, these sums have 0.25 states per eV and atom at the Fermi level.", "The resistivity times λ is 36.9 × 10⁻¹⁶ Ω m² along c, 37.7 along b and 46.1 along a, with a harmonic mean of 39.8."]}, "run_times": {"this_property": ["r²SCAN single point with band energies, 7 runs (26 atoms, 108 k-points): from 13 s (bands at 42 k-points) to 43 s (bands at 616 k-points) on 16 vCPUs (AMD EPYC), summing to 3.2 min.", "BoltzTraP2, band interpolation and Boltzmann transport, 4 runs (26 atoms): from 3 s (6 bands, 42 irreducible k-points) to 4 s (7 bands, 616 irreducible k-points) on 4 vCPUs (AMD EPYC), summing to 13 s.", "Together these used 52 vCPU-minutes."]}}